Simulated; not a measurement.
{"material": "amorphous SiO₂/largely crystalline HfO₂ with an oxide layer of 75% Sr and 25% Ca", "family": "dipole layers between amorphous silica and largely crystalline hafnia", "design": {"dopant": "Sr", "codopant": "Ca", "share": 25}, "added_cations_1e14_per_cm2": {"Ca": 1.81, "Sr": 5.44}, "method": "Learned potentials made this structure. NEP89 quenched the two films, and PET-MAD relaxed them, and then, with every mass set to 25 u, melted the middle of the stack at 5000 K, held it at 3200 K for 4.5 ps, cooled it to 1400 K in 9 ps and then to 100 K, and relaxed it. r²SCAN at 500 eV (PAW, Γ point, dipole correction) then relaxed it for up to 12 steps, towards 0.12 eV/Å. Atoms tagged 0 stayed where the potentials put them, and those tagged 2 moved as one body. The undoped stacks' and crystalline oxides' values were calculated beforehand in the DFT code, with the same PAW files. A threshold shift is the vacuum step of a blank, which is the same stack with a layer of HfO₂, less this stack's.", "check_against_measurements": "This method missed its check: for six elements, differences between mean shifts were 0.32 V off, where 0.25 was allowed and predicting no change gives 0.44. That supports a large change's direction, and not its size. The other quantities are unchecked. No measured shift was compared for Ca. Measured with Sr alone, in other stacks: the most negative of five caps of unknown dose (Kirsch et al., Applied Physics Letters, 2008), whose shifts were 0.25 to 0.6 V in size (Sivasubramani et al., VLSI Symposium 2007).", "limits": "There is no silicon channel, gate metal or fixed charge, and the layer was put at the interface by hand. The potentials have no explicit long-range electrostatics. PET-MAD's energies favour large dipoles more than r²SCAN's do, so it probably exaggerates differences between layers. The slab's free faces can set its gap. The melt's height is fixed by an assumed volume for each oxide, which the added thickness mostly repeats.", "note": "This is one small glass. Its step scatters from glass to glass by 0.6 to 1.2 V, depending on the layer, so only the mean of many is a prediction. A state's shares are as the DFT code divides it among the atoms, and another division would give other shares.", "zero_of_the_shifts": "The blank only adds HfO₂ to HfO₂, which should shift nothing, yet its vacuum step lies 0.26 ± 0.05 V from that of the stack with no layer, for an unknown cause. So the zero of these shifts is unsure by about that much, and those from the blank were mostly more negative than the measured ones.", "threshold_shift_of_all_cells_V": {"mean": -1.085, "standard_error": 0.088, "cells": 127, "mean_from_the_stack_with_no_layer": -0.816}, "r2SCAN": {"vacuum_step_hafnia_less_silica_eV": 1.061, "slab_gap_eV": 2.211, "highest_filled_state_shares": {"O": 0.94, "Si": 0.0, "Hf": 0.05, "Sr": 0.01, "Ca": 0.0}, "lowest_empty_state_shares": {"O": 0.57, "Si": 0.41, "Hf": 0.0, "Sr": 0.01, "Ca": 0.01}, "threshold_shift_V": -2.756, "largest_force_left_eV_per_angstrom": 1.24, "dopants": {"Ca": {"effective_coordination_number": 4.43, "oxygen_bond_angstrom": 2.389, "share_of_its_oxygens_on_Si": 0.78, "share_of_its_oxygens_on_Hf": 0.67}, "Sr": {"effective_coordination_number": 5.34, "oxygen_bond_angstrom": 2.542, "share_of_its_oxygens_on_Si": 0.54, "share_of_its_oxygens_on_Hf": 0.65}}, "Si_O_Si_bridges": 39, "oxygens_on_one_Si": 17, "O_O_bonds": 0}, "structure_from_the_learned_potentials": {"cell_angstrom": [10.5, 10.5, 29.0], "elements": "O O O O O Si Si O O O O O O O Si O O Si O O O Si Si Si Si O O Si O O O Si O Si O O O O O O O Si O O O Si O Si O O Si Si O O Si O Si O O Si Si O O O Si O Si O O Si O Si O O O O Hf Hf O Hf Hf O O O O O O O O Hf O O Hf Hf O Hf O Hf Hf O O O Hf O Hf Hf O Hf O Hf O O O O Hf O Hf Hf O Hf O Hf O Hf O O O O O O O O O O O O O O O Hf Hf Hf O O Sr Sr O O Sr O O Ca Sr O Sr O O Ca O Sr", "tags": "0001000011000001111000010111010011111001001001101011111011010011100111102112122122111112222121222111112112221121221212221112111222121122212121121111111111111111", "positions_angstrom": [[8.595, 2.858, 5.319], [7.49, 2.323, 7.629], [4.572, 2.184, 7.914], [4.698, 7.19, 15.059], [8.938, 7.068, 8.57], [7.246, 3.088, 6.22], [4.482, 1.883, 6.324], [7.182, 4.684, 6.503], [8.377, 2.978, 11.974], [4.291, 8.473, 10.245], [0.291, 10.341, 7.984], [3.583, 8.041, 5.867], [9.866, 8.601, 6.277], [5.073, 6.066, 6.431], [10.054, 2.414, 5.921], [10.269, 4.57, 11.597], [2.182, 5.443, 12.353], [4.526, 3.104, 9.242], [4.527, 6.79, 12.317], [5.875, 2.416, 5.64], [7.478, 7.368, 6.469], [3.532, 6.531, 6.471], [8.811, 2.454, 8.551], [6.253, 7.735, 15.234], [6.568, 6.095, 7.006], [8.911, 3.73, 9.462], [2.876, 0.136, 10.568], [6.184, 2.962, 14.622], [2.935, 6.519, 7.992], [3.651, 4.423, 9.594], [10.207, 0.818, 5.583], [3.209, 9.513, 6.455], [0.332, 4.305, 14.361], [0.477, 8.651, 11.096], [0.882, 9.81, 12.155], [2.369, 1.22, 13.088], [8.953, 1.133, 9.5], [2.65, 5.409, 5.657], [6.499, 6.269, 8.627], [5.462, 2.757, 10.408], [4.184, 0.282, 6.079], [2.167, 3.931, 6.198], [1.209, 5.713, 9.89], [8.343, 9.506, 8.096], [10.048, 2.59, 7.531], [7.71, 6.733, 9.725], [3.279, 9.098, 12.678], [9.527, 10.202, 8.993], [7.915, 5.511, 10.784], [0.786, 3.398, 5.495], [1.55, 4.5, 15.411], [2.409, 10.435, 12.179], [9.769, 9.268, 10.251], [1.679, 8.406, 10.031], [0.896, 5.735, 11.507], [2.064, 4.099, 7.833], [3.008, 9.247, 9.654], [2.365, 4.528, 18.056], [1.741, 9.798, 5.859], [8.782, 4.168, 11.02], [8.673, 8.107, 7.301], [3.147, 9.31, 8.057], [0.21, 7.212, 11.804], [6.471, 9.187, 15.946], [7.308, 8.587, 12.431], [3.262, 2.797, 5.794], [2.335, 5.307, 8.904], [7.452, 7.886, 10.87], [5.792, 9.24, 12.222], [4.516, 8.292, 11.86], [8.271, 9.814, 12.687], [0.245, 10.005, 6.393], [4.014, 2.751, 23.614], [5.024, 2.773, 19.94], [3.116, 4.845, 14.823], [1.572, 2.751, 23.675], [9.045, 1.172, 19.504], [2.721, 4.5, 23.249], [9.222, 8.0, 21.66], [1.084, 9.644, 18.003], [0.133, 6.249, 22.15], [9.262, 9.755, 23.611], [5.162, 6.2, 20.048], [1.221, 5.956, 16.098], [10.288, 4.508, 17.951], [5.186, 9.758, 19.957], [10.427, 2.782, 20.004], [9.262, 2.754, 23.613], [6.82, 2.752, 23.668], [2.72, 1.0, 23.248], [6.501, 1.002, 21.85], [7.911, 6.211, 19.942], [7.967, 4.502, 23.242], [3.763, 4.485, 19.544], [1.572, 9.748, 23.673], [0.135, 2.752, 22.144], [9.224, 1.008, 21.657], [1.151, 2.813, 18.248], [3.656, 0.99, 19.506], [7.624, 0.421, 18.209], [6.74, 6.498, 16.225], [2.173, 1.001, 17.985], [2.721, 7.999, 23.25], [4.757, 0.691, 17.756], [1.203, 6.243, 18.212], [5.383, 6.252, 22.14], [6.497, 4.502, 21.851], [7.968, 8.001, 23.242], [10.088, 1.392, 17.833], [4.884, 5.183, 15.828], [3.974, 1.002, 21.663], [10.272, 7.865, 17.931], [6.821, 6.253, 23.666], [4.014, 9.754, 23.62], [9.15, 7.857, 19.571], [3.972, 8.006, 21.663], [3.649, 8.017, 19.539], [7.97, 1.002, 23.24], [1.249, 1.001, 21.859], [0.136, 9.75, 22.144], [10.444, 6.228, 19.969], [8.957, 4.472, 19.515], [2.565, 2.743, 19.752], [5.383, 2.752, 22.141], [4.968, 4.952, 17.814], [5.528, 2.288, 13.332], [1.612, 3.029, 16.135], [1.247, 4.503, 21.863], [1.574, 6.25, 23.681], [4.017, 6.252, 23.617], [10.106, 9.766, 19.828], [6.822, 9.753, 23.668], [7.505, 8.22, 18.507], [4.994, 7.878, 18.032], [9.218, 4.508, 21.658], [3.97, 4.506, 21.66], [9.262, 6.251, 23.622], [7.907, 2.771, 19.722], [1.249, 7.996, 21.862], [6.052, 9.643, 18.027], [5.383, 9.753, 22.145], [6.485, 6.371, 18.482], [2.298, 8.009, 17.899], [6.499, 8.003, 21.851], [0.142, 2.448, 13.034], [8.819, 4.94, 15.829], [2.619, 6.284, 19.771], [7.611, 2.476, 15.239], [6.362, 2.64, 17.908], [0.788, 10.02, 16.126], [5.045, 3.038, 15.839], [4.448, 4.535, 12.467], [8.851, 0.192, 15.989], [6.149, 4.619, 14.313], [6.83, 1.138, 11.758], [7.122, 7.655, 13.798], [2.561, 9.742, 19.734], [2.663, 7.049, 14.066], [7.643, 4.748, 17.927], [3.12, 1.177, 15.71]]}, "structure_after_r2SCAN": {"cell_angstrom": [10.5, 10.5, 29.0], "elements": "O O O O O Si Si O O O O O O O Si O O Si O O O Si Si Si Si O O Si O O O Si O Si O O O O O O O Si O O O Si O Si O O Si Si O O Si O Si O O Si Si O O O Si O Si O O Si O Si O O O O Hf Hf O Hf Hf O O O O O O O O Hf O O Hf Hf O Hf O Hf Hf O O O Hf O Hf Hf O Hf O Hf O O O O Hf O Hf Hf O Hf O Hf O Hf O O O O O O O O O O O O O O O Hf Hf Hf O O Sr Sr O O Sr O O Ca Sr O Sr O O Ca O Sr", "tags": "0001000011000001111000010111010011111001001001101011111011010011100111102112122122111112222121222111112112221121221212221112111222121122212121121111111111111111", "positions_angstrom": [[8.595, 2.858, 5.319], [7.49, 2.323, 7.629], [4.572, 2.184, 7.914], [5.159, 6.766, 14.878], [8.938, 7.068, 8.57], [7.246, 3.088, 6.22], [4.482, 1.883, 6.324], [7.182, 4.684, 6.503], [8.283, 2.869, 11.762], [4.367, 8.564, 10.222], [0.291, 10.341, 7.984], [3.583, 8.041, 5.867], [9.866, 8.601, 6.277], [5.073, 6.066, 6.431], [10.054, 2.414, 5.921], [10.204, 4.584, 11.682], [2.05, 5.874, 12.609], [4.492, 3.068, 9.266], [4.631, 6.788, 12.137], [5.875, 2.416, 5.64], [7.478, 7.368, 6.469], [3.532, 6.531, 6.471], [8.811, 2.454, 8.551], [6.741, 7.219, 14.921], [6.568, 6.095, 7.006], [8.988, 3.764, 9.406], [2.824, 0.117, 10.513], [6.731, 2.595, 14.185], [2.935, 6.519, 7.992], [3.676, 4.425, 9.563], [10.207, 0.818, 5.583], [3.209, 9.513, 6.455], [0.813, 3.629, 14.022], [0.494, 8.611, 11.098], [0.992, 9.675, 12.212], [2.43, 1.22, 12.985], [8.924, 1.124, 9.474], [2.65, 5.409, 5.657], [6.499, 6.269, 8.627], [5.358, 2.659, 10.456], [4.184, 0.282, 6.079], [2.167, 3.931, 6.198], [1.286, 5.607, 9.996], [8.343, 9.506, 8.096], [10.048, 2.59, 7.531], [7.731, 6.69, 9.695], [3.491, 9.187, 12.656], [9.527, 10.202, 8.993], [7.868, 5.456, 10.73], [0.786, 3.398, 5.495], [2.095, 3.917, 14.95], [2.48, 10.405, 12.15], [9.856, 9.362, 10.262], [1.727, 8.348, 10.056], [0.824, 5.77, 11.6], [2.064, 4.099, 7.833], [3.03, 9.229, 9.658], [3.184, 3.986, 17.547], [1.741, 9.798, 5.859], [8.792, 4.142, 10.992], [8.673, 8.107, 7.301], [3.147, 9.31, 8.057], [-0.052, 7.188, 11.617], [7.152, 8.628, 15.612], [7.523, 8.47, 12.318], [3.262, 2.797, 5.794], [2.335, 5.307, 8.904], [7.579, 7.922, 10.726], [5.998, 9.113, 12.212], [4.648, 8.303, 11.826], [8.491, 9.684, 12.63], [0.245, 10.005, 6.393], [4.817, 2.161, 23.167], [5.829, 2.183, 19.476], [3.629, 4.367, 14.438], [2.376, 2.16, 23.228], [9.904, 0.548, 19.075], [3.525, 3.91, 22.802], [10.025, 7.409, 21.213], [1.982, 9.107, 17.574], [0.936, 5.659, 21.703], [10.066, 9.165, 23.163], [5.934, 5.652, 19.624], [1.688, 5.36, 15.692], [11.065, 3.866, 17.55], [5.981, 9.189, 19.537], [11.24, 2.137, 19.518], [10.065, 2.164, 23.166], [7.624, 2.162, 23.22], [3.524, 0.41, 22.801], [7.305, 0.412, 21.402], [8.688, 5.653, 19.524], [8.771, 3.911, 22.794], [4.55, 3.903, 19.102], [2.375, 9.158, 23.226], [0.938, 2.161, 21.697], [10.028, 0.418, 21.21], [1.96, 2.192, 17.757], [4.504, 0.445, 19.039], [8.478, -0.201, 17.784], [7.318, 5.91, 15.751], [3.077, 0.424, 17.434], [3.524, 7.408, 22.803], [5.64, 0.171, 17.336], [1.952, 5.632, 17.809], [6.186, 5.662, 21.693], [7.3, 3.912, 21.404], [8.772, 7.411, 22.795], [11.035, 0.498, 17.395], [5.369, 4.689, 15.511], [4.777, 0.412, 21.216], [11.032, 7.344, 17.457], [7.624, 5.662, 23.219], [4.818, 9.164, 23.173], [9.939, 7.28, 19.132], [4.776, 7.416, 21.216], [4.428, 7.386, 19.112], [8.774, 0.412, 22.793], [2.053, 0.411, 21.412], [0.94, 9.159, 21.696], [11.218, 5.658, 19.51], [9.736, 3.882, 19.092], [3.362, 2.165, 19.245], [6.187, 2.161, 21.694], [5.749, 4.418, 17.46], [5.952, 1.531, 13.32], [2.294, 2.488, 15.727], [2.051, 3.912, 21.416], [2.377, 5.659, 23.234], [4.82, 5.662, 23.17], [10.959, 9.152, 19.432], [7.625, 9.162, 23.221], [8.339, 7.633, 17.982], [5.79, 7.324, 17.635], [10.022, 3.918, 21.211], [4.773, 3.916, 21.213], [10.066, 5.661, 23.175], [8.743, 2.154, 19.22], [2.053, 7.406, 21.414], [6.838, 9.1, 17.668], [6.186, 9.163, 21.698], [7.258, 5.808, 18.078], [3.101, 7.332, 17.429], [7.302, 7.413, 21.404], [-0.325, 1.821, 13.11], [9.556, 4.63, 15.474], [3.378, 5.668, 19.362], [8.31, 2.404, 14.587], [7.223, 2.084, 17.417], [1.787, 9.057, 15.59], [5.781, 2.648, 15.566], [4.401, 4.66, 12.32], [9.758, -1.173, 15.796], [6.353, 4.165, 13.738], [6.885, 0.875, 11.411], [7.463, 7.264, 13.417], [3.379, 9.155, 19.209], [2.814, 7.134, 14.589], [8.432, 4.219, 17.511], [4.011, 0.831, 15.091]]}, "run_times": ["melt and quench of 2 cells with the learned potential PET-MAD, 64 runs (160 atoms): 2,532 to 5,174 s each on 4 vCPUs (AMD EPYC, Intel Xeon).", "r²SCAN relaxation, 127 runs (160 atoms): 103 to 1,049 s each on 16 vCPUs (AMD EPYC, Intel Xeon).", "HSE06 single point, 4 runs (160 atoms): 415 to 643 s each on 16 vCPUs (AMD EPYC)."]}